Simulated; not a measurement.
{"formula": "Mg2ZnN2", "space_group": "I4/mmm", "property": "point defect", "of": {"defect": "C on N's site"}, "method": {"name": "HSE06 supercell at one k-point, with the atoms held where r²SCAN left them after a search in PBEsol, and corrected for its size", "program": "VASP 6.6.1, with our DFT code for the band gap and the permittivities, and pydefect 0.10.1 for the correction"}, "notes": ["Charges from +3 to −1 were calculated, in a supercell of 65 atoms whose images lie 10.0 Å apart. There, at one mean-value k-point, away from Γ, VASP relaxed 18 defect structures with PBEsol, and then, with r²SCAN, the best at each charge that the defect held. A relaxation stops, often at its first step in the second functional, once it is predicted to gain under 4 meV more in the first or 8 meV in the second, and that gain is counted. One that runs out of steps may have up to 50 meV left. The size correction (after Kumagai and Oba) uses a static permittivity of 11.7 to 12.7 by axis.", "Only the nearest neighbours are listed, so longer bonds may be left out."], "caution": "Some of these results are doubtful; see the notes after them.", "values": {"host_band_gap_eV": 1.33, "stable_charges": null, "transition_levels": [{"charges": "+3/+2", "above_valence_band_eV": 0.24, "below_conduction_band_eV": 1.09}, {"charges": "+2/0", "above_valence_band_eV": null, "below_conduction_band_eV": null}, {"charges": "0/-1", "above_valence_band_eV": 0.96, "below_conduction_band_eV": 0.37}]}, "structure": {"cell": {"a": 3.128, "c": 12.132}, "sites": [["Mg", "4e", 0, 0, 0.3277], ["Zn", "2a", 0, 0, 0], ["N", "4e", 0, 0, 0.1504]], "relaxed_in": "r²SCAN", "starting_structure": "a calculated one, made by putting other elements into a structure from the Materials Project or the Crystallography Open Database and relaxing it with the learned potential PET-OMat"}, "ground_state": {"method": "r²SCAN", "program": "our DFT code", "energy_above_hull_meV_per_atom": 62, "magnetic_order": "none"}, "notes_on_the_results": {"notes": ["VASP then ran HSE06 on five of the defect's structures and on the perfect cell, with the atoms held. Those are the states that were stable in r²SCAN or might become so, and the hybrid hasn't tested any other charge. The valence-band top is the perfect cell's highest level, moved by r²SCAN's step from its k-point to the true top, and the gap of 1.3 eV is HSE06's by our DFT code.", "The study in r²SCAN has these doubts. The closed shell at a charge of +1 came out unstable beside a stable open one, from whose structure it wasn't started. So a lower form or spin of it may have been missed, and its energy and levels aren't settled. That charge may be the lowest in mid-gap, so the energy there isn't settled. The hybrid ran only on its structures, so a level beside a charge of +1 isn't settled here either.", "As the Fermi level rises through the gap, the defect's charge seems to go from +3 to +2, then 0, then −1. (+3/+2) lies 0.24 eV above the valence-band top and 1.09 eV below the conduction-band bottom. (+2/0) isn't settled, and came out 0.80 eV above the valence-band top and 0.53 eV below the conduction-band bottom. It takes more than one electron at once (negative U), and there the charge +1 lies 0.28 eV higher. (0/−1) lies 0.96 eV above the valence-band top and 0.37 eV below the conduction-band bottom.", "Counting from the valence-band top, the study from r²SCAN's energies, in the same gap, has (+3/+2) at 0.31 eV; (+2/0) at 0.74 eV; (0/−1) at 1.12 eV. Not all of that study's levels are settled.", "At a charge of −1, it has 1 Zn at 1.82 Å and 5 Mg at 2.27 Å, where N had 1 Zn at 1.82 Å and 5 Mg at 2.15 to 2.23 Å. At a charge of 0, with one unpaired electron and 46% of the atoms' spin on one C, it has 1 Zn at 1.84 Å and 5 Mg at 2.25 to 2.31 Å, where N had 1 Zn at 1.82 Å and 5 Mg at 2.15 to 2.23 Å. At a charge of +2, with one unpaired electron and 63% of the atoms' spin on one C and one N, it has 1 N at 1.43 Å, 1 Zn at 1.93 Å and 3 Mg at 2.33 Å, where N had 1 Zn at 1.82 Å and 5 Mg at 2.15 to 2.23 Å (of which 2 Mg are now 2.46 to 2.53 Å away), and lies 0.3 Å off the site, and one N atom has moved 1.5 Å towards the defect's site. At a charge of +3, it has 1 N at 1.35 Å, 1 Zn at 1.95 Å and 2 Mg at 2.34 Å, where N had 1 Zn at 1.82 Å and 5 Mg at 2.15 to 2.23 Å (of which 3 Mg are now 2.41 to 2.71 Å away), and lies 0.4 Å off the site, and one N atom has moved 1.4 Å towards the defect's site.", "At a charge of +3, HSE06 leaves a force of 0.8 eV/Å, net of any in the perfect cell, on an atom, so that state might gain up to some tenths of an eV by relaxing.", "That near the valence-band top, and at so high a charge, (+3/+2) may not lie in the gap at all, given the error of the correction for the cell's size.", "The remaining notes are on the crystal's structure and ground state.", "The crystal lies 62 meV per atom above another structure of this formula, one from our own calculations in space group I4/mmm too but with its atoms arranged differently.", "At its size, the gap in r²SCAN is typically 20 to 40% too narrow, by our tests, and can be under half the real one."], "on_the_method": {"known_error": "Only two deep acceptors' levels were checked, which were 0.06 and 0.13 eV deeper than measured."}}, "run_times": {"this_property": ["Our DFT code, r²SCAN single point (5 atoms, 144 k-points): 3 s on 4 vCPUs (Intel Xeon Platinum 8488C).", "Our DFT code, HSE06 single point with band energies (5 atoms, 243 k-points, bands at 2 k-points): 17 s on 16 vCPUs (Intel Xeon).", "Our DFT code, r²SCAN single point with band energies (5 atoms, 486 k-points, bands at 4 k-points): 3 s on 4 vCPUs (Intel Xeon 6975P-C).", "Our DFT code, r²SCAN DFPT Γ-point phonons, permittivity and Born charges with their ground state (5 atoms, 400 k-points, further k-points of its own for the field's response): 14 s on 16 vCPUs (AMD EPYC).", "pydefect, finite-size charge corrections, 23 runs: 1 to 5 s each on 4 vCPUs, summing to 63 s.", "Its runs, timed or not, include those on the perfect crystal, and the semilocal search for the defect's structures."]}}